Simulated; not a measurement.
{"material": "amorphous SiO₂/largely crystalline HfO₂ with an oxide layer of 75% Ce and 25% Sc", "family": "dipole layers between amorphous silica and largely crystalline hafnia", "design": {"dopant": "Ce", "codopant": "Sc", "share": 25}, "added_cations_1e14_per_cm2": {"Ce": 5.44, "Sc": 1.81}, "method": "Learned potentials made this structure. NEP89 quenched the two films, and PET-MAD relaxed them, and then, with every mass set to 25 u, melted the middle of the stack at 5000 K, held it at 3200 K for 4.5 ps, cooled it to 1400 K in 9 ps and then to 100 K, and relaxed it. r²SCAN at 500 eV (PAW, Γ point, dipole correction) then relaxed it for up to 12 steps, towards 0.12 eV/Å. Atoms tagged 0 stayed where the potentials put them, and those tagged 2 moved as one body. The undoped stacks' and crystalline oxides' values were calculated beforehand in the DFT code, with the same PAW files. A threshold shift is the vacuum step of a blank, which is the same stack with a layer of HfO₂, less this stack's.", "check_against_measurements": "This method missed its check: for six elements, differences between mean shifts were 0.32 V off, where 0.25 was allowed and predicting no change gives 0.44. That supports a large change's direction, and not its size. The other quantities are unchecked. No measured shift was compared for Ce. Measured with Sc alone, in other stacks: −0.05 V for a whole film of its oxide, with fixed charge taken out (Adachi et al., ECS Transactions 11(4), 157, 2007).", "limits": "There is no silicon channel, gate metal or fixed charge, and the layer was put at the interface by hand. The potentials have no explicit long-range electrostatics. PET-MAD's energies favour large dipoles more than r²SCAN's do, so it probably exaggerates differences between layers. The slab's free faces can set its gap. The melt's height is fixed by an assumed volume for each oxide, which the added thickness mostly repeats.", "note": "This is one small glass. Its step scatters from glass to glass by 0.6 to 1.2 V, depending on the layer, so only the mean of many is a prediction. A state's shares are as the DFT code divides it among the atoms, and another division would give other shares.", "zero_of_the_shifts": "The blank only adds HfO₂ to HfO₂, which should shift nothing, yet its vacuum step lies 0.26 ± 0.05 V from that of the stack with no layer, for an unknown cause. So the zero of these shifts is unsure by about that much, and those from the blank were mostly more negative than the measured ones.", "threshold_shift_of_all_cells_V": {"mean": -0.376, "standard_error": 0.057, "cells": 125, "mean_from_the_stack_with_no_layer": -0.111}, "r2SCAN": {"vacuum_step_hafnia_less_silica_eV": -1.075, "slab_gap_eV": 1.187, "highest_filled_state_shares": {"O": 0.88, "Si": 0.0, "Hf": 0.02, "Ce": 0.07, "Sc": 0.02}, "lowest_empty_state_shares": {"O": 0.05, "Si": 0.0, "Hf": 0.0, "Ce": 0.95, "Sc": 0.0}, "threshold_shift_V": 0.02, "largest_force_left_eV_per_angstrom": 0.277, "dopants": {"Ce": {"effective_coordination_number": 4.91, "oxygen_bond_angstrom": 2.231, "share_of_its_oxygens_on_Si": 0.27, "share_of_its_oxygens_on_Hf": 0.73}, "Sc": {"effective_coordination_number": 5.02, "oxygen_bond_angstrom": 2.062, "share_of_its_oxygens_on_Si": 0.36, "share_of_its_oxygens_on_Hf": 0.64}}, "Si_O_Si_bridges": 43, "oxygens_on_one_Si": 10, "O_O_bonds": 0}, "structure_from_the_learned_potentials": {"cell_angstrom": [10.5, 10.5, 29.0], "elements": "O Si O O O Si Si Si Si O O Si O O Si O O Si O O O Si O O O O O Si Si Si O O O O O Si O Si O Si O O O Si Si O O O Si Si O O Si O Si O O O O O O Si O O Si O O O O O O Si Hf O O Hf O Hf O Hf O O Hf O Hf O O O O O Hf Hf Hf O O Hf O O O Hf O Hf O Hf O O O O Hf Hf Hf Hf O Hf O O O Hf O O O O O Hf O Hf O O O O Hf O O O O Hf O O O O O Hf O O O O O Ce O O O Ce Sc O O O Ce O Ce O O Sc Ce O O Ce O", "tags": "00010110100001111010110111100011010001011100000110011110100001100101011122221121112222111111222122112222111122111222211221212211111221112122221111111111111111111111111", "positions_angstrom": [[9.705, 2.914, 5.087], [5.353, 4.503, 6.498], [2.316, 9.972, 5.612], [6.16, 3.618, 10.34], [0.91, 6.389, 7.428], [9.052, 6.039, 11.664], [6.807, 9.9, 10.74], [0.956, 6.766, 5.828], [1.406, 7.15, 11.396], [6.154, 0.969, 7.694], [7.594, 1.298, 5.525], [10.492, 2.656, 8.238], [0.578, 3.699, 7.142], [7.514, 8.644, 9.964], [4.853, 2.679, 10.68], [1.482, 7.297, 9.775], [2.38, 10.161, 10.044], [9.18, 1.547, 5.864], [5.5, 10.159, 9.838], [6.654, 5.392, 6.119], [1.136, 3.711, 11.596], [2.755, 9.617, 11.574], [1.204, 1.643, 8.615], [1.526, 8.606, 12.034], [8.045, 6.818, 12.62], [5.246, 1.856, 11.972], [9.066, 4.406, 11.809], [7.882, 5.614, 7.124], [3.874, 9.891, 6.148], [2.011, 6.292, 8.613], [0.038, 6.566, 11.992], [6.322, 6.261, 9.77], [5.508, 2.968, 5.981], [2.515, 5.989, 11.742], [10.183, 0.298, 5.514], [0.75, 9.684, 6.077], [4.953, 0.424, 5.446], [7.652, 7.177, 9.393], [9.308, 1.839, 7.462], [2.392, 4.569, 10.968], [10.342, 10.409, 10.142], [3.714, 3.727, 11.187], [0.666, 5.363, 5.005], [6.073, 1.426, 6.128], [3.725, 6.947, 6.311], [9.153, 5.271, 6.28], [5.13, 4.514, 8.119], [2.154, 4.855, 9.371], [10.086, 3.326, 11.19], [10.303, 4.247, 5.821], [4.221, 5.457, 5.853], [9.92, 3.29, 9.596], [1.092, 0.058, 9.104], [7.92, 0.593, 10.734], [6.31, 4.721, 9.206], [3.804, 10.355, 7.713], [5.087, 0.838, 14.558], [2.442, 7.147, 5.375], [4.506, 8.368, 6.074], [0.769, 9.697, 7.711], [0.193, 8.203, 5.612], [0.274, 5.578, 15.508], [4.335, 5.85, 16.759], [7.91, 7.113, 7.775], [4.909, 0.551, 8.662], [4.05, 8.686, 11.758], [7.689, 4.542, 8.345], [4.324, 1.892, 9.372], [3.37, 6.848, 7.907], [2.683, 0.316, 12.699], [8.885, 6.412, 10.094], [9.397, 0.349, 11.391], [0.882, 6.555, 23.556], [0.874, 2.553, 21.988], [0.882, 5.078, 22.172], [4.38, 1.301, 23.568], [6.105, 3.42, 20.096], [1.773, 0.659, 17.302], [2.632, 5.405, 23.988], [10.082, 3.152, 16.855], [9.171, 9.471, 15.514], [9.646, 9.22, 20.383], [6.13, 3.965, 22.462], [6.132, 0.153, 23.995], [0.878, 1.298, 23.568], [7.878, 10.332, 22.174], [5.403, 5.547, 13.263], [2.414, 1.413, 19.099], [6.19, 8.804, 20.235], [7.052, 0.27, 16.632], [4.174, 2.432, 19.763], [6.225, 10.015, 18.298], [7.88, 6.554, 23.559], [4.377, 7.802, 21.981], [0.88, 10.333, 22.167], [0.944, 2.718, 19.801], [2.629, 2.595, 23.943], [7.875, 2.555, 21.983], [3.005, 3.203, 14.332], [3.497, 10.26, 14.535], [6.133, 7.844, 23.936], [7.879, 1.303, 23.567], [4.381, 10.33, 22.18], [2.63, 3.963, 22.467], [8.256, 3.514, 18.049], [4.939, 8.427, 17.993], [10.375, 1.582, 18.323], [1.864, 5.622, 15.967], [6.13, 9.216, 22.464], [9.629, 9.219, 22.453], [3.276, 4.053, 16.244], [4.255, 7.855, 19.803], [0.102, 4.023, 14.884], [4.381, 6.549, 23.563], [2.624, 7.847, 23.934], [9.622, 2.599, 23.944], [7.876, 7.804, 21.974], [0.899, 8.433, 19.61], [7.609, 6.078, 19.074], [9.631, 5.41, 23.986], [4.379, 5.078, 22.173], [0.666, 4.101, 18.453], [9.63, 7.85, 23.924], [9.071, 10.457, 17.201], [4.377, 2.551, 21.983], [2.629, 9.216, 22.459], [3.289, 10.05, 16.659], [9.306, 9.916, 12.7], [3.901, 8.319, 14.634], [8.008, 8.841, 18.131], [8.142, 7.88, 19.826], [9.631, 0.155, 23.984], [6.13, 5.403, 23.987], [5.099, 0.804, 19.235], [0.588, 9.576, 17.901], [7.888, 2.497, 19.766], [2.626, 0.153, 23.987], [7.316, 2.192, 13.946], [7.88, 5.082, 22.171], [0.882, 7.804, 21.97], [6.127, 2.596, 23.938], [9.628, 3.967, 22.467], [4.117, 3.483, 18.069], [7.026, 8.439, 14.456], [9.569, 1.532, 15.869], [9.552, 3.607, 20.367], [10.066, 6.926, 19.506], [3.209, 7.619, 16.612], [2.668, 9.098, 20.398], [10.376, 6.875, 14.707], [4.843, 5.997, 19.588], [5.626, 7.483, 12.972], [9.088, 8.175, 13.961], [5.214, 3.715, 15.737], [2.614, 3.658, 20.42], [6.483, 9.568, 12.267], [1.153, 2.193, 14.038], [1.606, 0.475, 15.112], [5.879, 4.997, 18.148], [1.69, 2.617, 16.536], [9.949, 1.861, 11.91], [9.478, 5.215, 18.793], [7.255, 0.153, 14.355], [7.862, 0.717, 19.056], [2.464, 7.376, 18.639], [5.447, 3.148, 13.759], [9.733, 5.321, 16.761]]}, "structure_after_r2SCAN": {"cell_angstrom": [10.5, 10.5, 29.0], "elements": "O Si O O O Si Si Si Si O O Si O O Si O O Si O O O Si O O O O O Si Si Si O O O O O Si O Si O Si O O O Si Si O O O Si Si O O Si O Si O O O O O O Si O O Si O O O O O O Si Hf O O Hf O Hf O Hf O O Hf O Hf O O O O O Hf Hf Hf O O Hf O O O Hf O Hf O Hf O O O O Hf Hf Hf Hf O Hf O O O Hf O O O O O Hf O Hf O O O O Hf O O O O Hf O O O O O Hf O O O O O Ce O O O Ce Sc O O O Ce O Ce O O Sc Ce O O Ce O", "tags": "00010110100001111010110111100011010001011100000110011110100001100101011122221121112222111111222122112222111122111222211221212211111221112122221111111111111111111111111", "positions_angstrom": [[9.705, 2.914, 5.087], [5.353, 4.503, 6.498], [2.316, 9.972, 5.612], [6.165, 3.603, 10.336], [0.91, 6.389, 7.428], [9.076, 6.02, 11.627], [6.805, 9.857, 10.734], [0.956, 6.766, 5.828], [1.407, 7.186, 11.366], [6.154, 0.969, 7.694], [7.594, 1.298, 5.525], [10.492, 2.656, 8.238], [0.578, 3.699, 7.142], [7.538, 8.651, 9.91], [4.851, 2.674, 10.664], [1.496, 7.328, 9.755], [2.381, 10.174, 10.002], [9.18, 1.547, 5.864], [5.483, 10.13, 9.84], [6.654, 5.392, 6.119], [1.162, 3.711, 11.582], [2.613, 9.826, 11.585], [1.204, 1.643, 8.615], [1.524, 8.653, 11.987], [8.05, 6.762, 12.583], [5.212, 1.802, 11.926], [9.107, 4.4, 11.804], [7.882, 5.614, 7.124], [3.874, 9.891, 6.148], [2.011, 6.292, 8.613], [0.037, 6.617, 11.961], [6.331, 6.253, 9.774], [5.508, 2.968, 5.981], [2.521, 6.028, 11.728], [10.183, 0.298, 5.514], [0.75, 9.684, 6.077], [4.953, 0.424, 5.446], [7.661, 7.169, 9.384], [9.308, 1.839, 7.462], [2.408, 4.587, 10.968], [10.332, 10.402, 10.13], [3.741, 3.76, 11.169], [0.666, 5.363, 5.005], [6.073, 1.426, 6.128], [3.725, 6.947, 6.311], [9.153, 5.271, 6.28], [5.13, 4.514, 8.119], [2.146, 4.865, 9.377], [10.116, 3.318, 11.183], [10.303, 4.247, 5.821], [4.221, 5.457, 5.853], [9.93, 3.302, 9.592], [1.07, 0.064, 9.081], [7.895, 0.577, 10.754], [6.313, 4.711, 9.205], [3.804, 10.355, 7.713], [5.1, 0.633, 14.454], [2.442, 7.147, 5.375], [4.506, 8.368, 6.074], [0.769, 9.697, 7.711], [0.193, 8.203, 5.612], [0.257, 5.367, 15.425], [4.306, 5.689, 16.658], [7.91, 7.113, 7.775], [4.909, 0.551, 8.662], [3.944, 9.23, 12.275], [7.689, 4.542, 8.345], [4.316, 1.895, 9.354], [3.37, 6.848, 7.907], [2.361, 0.607, 12.573], [8.899, 6.392, 10.064], [9.384, 0.342, 11.381], [0.894, 6.294, 23.422], [0.886, 2.292, 21.854], [0.894, 4.818, 22.038], [4.392, 1.04, 23.435], [6.109, 3.225, 19.969], [1.845, 0.415, 17.143], [2.644, 5.144, 23.854], [10.05, 2.908, 16.718], [9.3, 9.27, 15.477], [9.672, 8.968, 20.244], [6.142, 3.704, 22.328], [6.144, -0.108, 23.861], [0.891, 1.037, 23.434], [7.89, 10.071, 22.04], [5.511, 5.374, 13.304], [2.474, 1.192, 18.931], [6.212, 8.569, 20.106], [7.095, 0.048, 16.55], [4.196, 2.232, 19.645], [6.253, 9.784, 18.2], [7.893, 6.293, 23.425], [4.389, 7.541, 21.847], [0.892, 10.072, 22.033], [0.965, 2.443, 19.66], [2.641, 2.334, 23.809], [7.888, 2.294, 21.849], [3.065, 3.135, 14.27], [3.557, 10.042, 14.247], [6.145, 7.584, 23.802], [7.892, 1.042, 23.433], [4.393, 10.069, 22.046], [2.642, 3.702, 22.333], [8.27, 3.244, 17.936], [4.926, 8.235, 17.884], [10.442, 1.296, 18.118], [1.833, 5.439, 15.903], [6.142, 8.955, 22.33], [9.642, 8.958, 22.319], [3.262, 3.902, 16.186], [4.274, 7.591, 19.679], [0.101, 3.832, 14.765], [4.393, 6.288, 23.43], [2.636, 7.586, 23.8], [9.635, 2.338, 23.811], [7.888, 7.543, 21.84], [0.933, 8.164, 19.497], [7.635, 5.831, 18.926], [9.644, 5.149, 23.852], [4.392, 4.817, 22.039], [0.673, 3.821, 18.32], [9.643, 7.589, 23.79], [9.132, 10.233, 17.172], [4.389, 2.29, 21.849], [2.641, 8.955, 22.325], [3.35, 9.816, 16.478], [9.332, 9.909, 12.687], [4.01, 8.077, 14.596], [8.031, 8.608, 18.016], [8.167, 7.624, 19.699], [9.644, -0.106, 23.85], [6.143, 5.142, 23.853], [5.197, 0.649, 19.103], [0.692, 9.314, 17.786], [7.861, 2.259, 19.658], [2.638, -0.108, 23.853], [7.333, 2.144, 13.907], [7.892, 4.821, 22.037], [0.895, 7.543, 21.836], [6.139, 2.335, 23.804], [9.641, 3.706, 22.334], [4.1, 3.318, 17.984], [7.104, 8.298, 14.462], [9.451, 1.318, 15.742], [9.561, 3.332, 20.23], [10.081, 6.664, 19.388], [3.178, 7.485, 16.508], [2.688, 8.858, 20.271], [10.367, 6.666, 14.625], [4.902, 5.761, 19.434], [5.774, 7.366, 13.113], [9.162, 8.077, 13.938], [5.266, 3.58, 15.765], [2.6, 3.409, 20.289], [6.541, 9.418, 12.238], [1.231, 2.025, 13.953], [1.68, 0.238, 14.982], [5.906, 4.77, 17.946], [1.693, 2.39, 16.371], [9.954, 1.85, 11.875], [9.494, 4.95, 18.696], [7.353, 0.138, 14.332], [7.934, 0.476, 18.966], [2.492, 7.096, 18.552], [5.456, 3.112, 13.719], [9.712, 5.076, 16.66]]}, "run_times": ["melt and quench of 2 cells with the learned potential PET-MAD, 64 runs (167 atoms): 2,553 to 7,236 s each on 4 vCPUs (AMD EPYC, Intel Xeon).", "r²SCAN relaxation, 128 runs (167 atoms): 514 to 8,829 s each on 16 vCPUs (AMD EPYC, Intel Xeon).", "HSE06 single point, 4 runs (167 atoms): 463 to 1,348 s each on 16 vCPUs (AMD EPYC, Intel Xeon)."]}